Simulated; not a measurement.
{"formula": "Zr3Ni8Au", "space_group": "P3m1", "property": "Bader charges", "method": {"name": "r²SCAN, with Bader's analysis of the density", "program": "our DFT code", "known_error": "In our tests on over 100 crystals, our DFT code's and VASP's mean charges of an element differed by 0.01 e in the median, and by about 0.3 e at most, in perchlorates, where our DFT code's match a calculation with all the electrons."}, "notes": ["Sites are numbered by element in the order of the structure's list, and are given only where an element's atoms differ by 0.05 e or more.", "A Bader charge is not an oxidation state: in a salt it's usually smaller, and in an alloy it also counts how the atoms share the space.", "Our own script averages the atoms' charges, and gives any maximum of the density on a bond between two like atoms of a non-metal or metalloid to those atoms.", "Electrons between the atoms, as in an electride, count as an atom's unless the density has a maximum there.", "The values leave out spin–orbit coupling."], "caution": "The crystal's structure or ground state is in some doubt; see the notes after the results.", "structure": {"cell": {"a": 4.836, "c": 7.953}, "sites": [["Zr", "1a", 0, 0, 0], ["Zr", "1a", 0, 0, 0.3871], ["Zr", "1b", "1/3", "2/3", 0.5545], ["Ni", "1c", "2/3", "1/3", 0.4519], ["Ni", "1c", "2/3", "1/3", 0.9588], ["Ni", "3d", 0.4983, 0.5017, 0.211], ["Ni", "3d", 0.8333, 0.1667, 0.7047], ["Au", "1b", "1/3", "2/3", 0.9109]], "relaxed_in": "r²SCAN", "starting_structure": "a calculated one from the Alexandria database"}, "values": {"mean_charges_e": {"Zr": 1.58, "Ni": -0.49, "Au": -0.83}, "charges_of_unlike_sites_e": {"Zr1": 1.67, "Zr2": 1.51, "Zr3": 1.57, "Ni1": -0.61, "Ni2": -0.28, "Ni3": -0.53, "Ni4": -0.48}, "mean_basin_volumes_Å3": {"Zr": 13.2, "Ni": 12.8, "Au": 19.3}}, "ground_state": {"method": "r²SCAN", "program": "our DFT code", "energy_above_hull_meV_per_atom": 31, "magnetic_order": "ferromagnetic", "kind_of_order_is_decided_in_this_method": false}, "notes_on_the_results": {"notes": ["The remaining notes are on the crystal's structure and ground state.", "The magnetic order is undecided, since the lowest states are too close to rank with confidence. DFT often gives a metal weak moments that the real one lacks, so this one's may not be real."]}, "run_times": {"this_property": ["Our DFT code, r²SCAN single point with Bader charges (12 atoms, 700 k-points, spin-polarised): 3.1 min on 16 vCPUs (AMD EPYC)."]}}